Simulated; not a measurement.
{"step": "AlH2Cl* → AlHCl* + H*", "face": "Al₃Ta(110)", "about": "Part of a network of reactions for the thermal atomic layer deposition of Al3Ta on itself. The slab was cut from the crystal at rev-vdW-DF2's lattice (a = 3.846, c = 8.550 Å), and is 8.1 Å thick, with its lowest 57% of atoms held and Al outermost. In rev-vdW-DF2 it had the lowest surface energy of 23 endings of 9 low-index faces that aren't polar, each in its smallest cell, at chemical potentials midway between those of the film's equilibria with its two neighbouring solids. In rev-vdW-DF2's tests of this slab with Cl, CO and an adatom, a finer k-mesh than the energies' moved an energy of adsorption by up to 0.01 eV (0.7%), a wider cell (where the site was the same) by 0.01 eV (0.6%), and more held layers by 0.04 eV (2.3%), where the percentages are of those energies' mean size.", "method": "Plane-wave PAW DFT in our DFT code. rev-vdW-DF2 made the structures and vibrations, from starts that learned potentials proposed, and r²SCAN+rVV10, optB88-vdW and RPBE are single points on those structures. optB88-vdW is close kin to rev-vdW-DF2, so their agreement shows little, and RPBE has no dispersion, so it binds large fragments too weakly. A star marks what is adsorbed. Each fragment is alone in its cell on a clean face, where a film that grows is crowded and rough. Energies are electronic, with no zero-point energy unless they say so. The slab is Al66Ta18, with its lowest 48 atoms held, in a cell of 1.40 nm² by 25 Å, with a dipole correction. Its k-mesh is 2×2 shifted for structures and 3×3 for energies, which are extrapolated from a Gaussian smearing of 0.2 eV. Each energy had a search for lower electronic states. rev-vdW-DF2's also tested for a magnet, and the other methods have spin only where it found one. Wavenumbers are with the slab held still, so by the reduced mass the stretch of a bond to one of its atoms is too low, by up to about half where that atom is much the lighter. Reactants and products are each at their lowest found, and apart, from runs that aren't among those timed here. Free molecules and solids were relaxed in rev-vdW-DF2 too, in cells and meshes of their own, and each method has one cutoff for them and the slab. Atoms count as bonded within 1.22 times the sum of their covalent radii plus 0.1 Å, and hollows of different stacking aren't told apart.", "search": "The learned potential PET-MAD began 18 scans and 40 guesses with the bonds half made, and refined the lowest, which it also tried at 24 other places. Another learned potential climbed from 32 copies of the lowest tops. DFT tried 3 of the lowest paths, and a lower one may exist. Moves between sites and conformers are taken to be faster than the step. One calculator jumped between all these structures, which is the likely cause of any warning on its trajectory's energy.", "known_errors": ["Against 15 barriers of small molecules on Ru, Rh, Ir and NiAl, derived from measurements (three are those of functionals that match molecular beams, one of them RPBE), the mean absolute error was 0.41 eV (46% of the mean size) in rev-vdW-DF2, 0.50 (55%) in r²SCAN+rVV10, 0.35 (39%) in optB88-vdW and 0.16 (18%) in RPBE. On average rev-vdW-DF2 put the 7 from the gas 0.56 eV (77%) too low, the 5 splittings on the surface 0.29 eV (31%) too low and the 3 recombinations 0.28 eV (22%) too high. In rev-vdW-DF2, 29 differences between them of over 0.2 eV (0.87 on average) were 58% off, and 86% had the right sign. So rev-vdW-DF2 missed our pass mark (0.2 eV and 25%, with differences under 50% off and 85% right in sign). RPBE met it. Trends between faces are barely tested. No measured case had a halogen, a precursor or a large ligand, or was on Mo or a silicide.", "In all 26 whole reactions that were checked against tabulated enthalpies (of metal halides, carbonyls and RuO₄), all four methods put the way from the gaseous precursor to the film too far uphill, by a mean 1.6 to 1.9 eV a molecule (47% to 57% of the mean size). Their spread doesn't show this error, and how it's shared among the steps is unknown.", "A random 162 steps were searched again on PET-MAD alone, about three times as hard and from another seed. In rev-vdW-DF2 its top was over 0.1 eV lower (about 14% of a typical barrier) in 24, and that much higher in 11. Only 10 of the lower ones were converged saddles that lead to the products, and those were at most 0.5 eV lower.", "As a test of the program alone, VASP made r²SCAN+rVV10 single points on the same structures for 1099 steps of smaller fragments without spin. Its barriers differed from our DFT code's by a mean 0.004 eV (0.6% of their mean size), and by at most 0.03."], "outcome": "The top is a saddle that was converged on DFT's forces, with a negative curvature along its mode. DFT relaxations from its two sides gave the structures before and after it. Those could stop at 0.05 eV/Å, so either may be a shelf and no true minimum.", "top_above_the_reactants_eV": {"rev-vdW-DF2": 0.54, "r²SCAN+rVV10": 0.65, "optB88-vdW": 0.57, "RPBE": 0.6, "range": "0.11 eV, 19% of their mean size (0.11 eV without RPBE)"}, "top_above_the_free_molecule_eV": {"rev-vdW-DF2": -1.57, "r²SCAN+rVV10": -1.74, "optB88-vdW": -1.5, "RPBE": -1.03, "range": "0.71 eV, 49% of their mean size (0.24 eV without RPBE)", "signs": "agree"}, "reaction_energy_eV": {"rev-vdW-DF2": 0.7, "r²SCAN+rVV10": 0.77, "optB88-vdW": 0.72, "RPBE": 0.67, "range": "0.10 eV, 14% of their mean size (0.07 eV without RPBE)", "signs": "agree"}, "rates": {"about": "By transition-state theory, at kT/h over the highest in free energy of the top and the two sides, with no tunnelling, diffusion or count of equivalent paths. Where two fragments meet, a constant is per site, and is to be multiplied by both coverages. The adsorbate's atoms vibrate harmonically on a rigid slab, with imaginary modes and those under 50 cm⁻¹ raised to that, which understates the entropy of what is loosely bound.", "°C": [200, 300, 400], "forward": {"rev-vdW-DF2_zero_point_change_to_the_top_eV": -0.09, "rev-vdW-DF2_prefactor_over_the_top_at_300_°C_per_s": "1.7e+13", "log10_rate_constant_per_s": {"rev-vdW-DF2": [6.3, 7.7, 8.6], "r²SCAN+rVV10": [5.6, 7.1, 8.1], "optB88-vdW": [6.1, 7.5, 8.4], "RPBE": [6.6, 7.9, 8.8], "range": [1.0, 0.8, 0.7], "range_without_RPBE": [0.7, 0.6, 0.5]}}, "backward": "In every method its free energy only falls, so it's at the theory's ceiling of kT/h, about 1e13 per s.", "from_the_gas": {"about": "Of an ideal gas that is trapped at every collision, and then either leaves or takes this step, on 15 sites a nm².", "collisions_per_site_and_s_at_10_Pa": [10000.0, 9100.0, 8400.0], "log10_chance_per_collision": {"rev-vdW-DF2": [0.0, 0.0, 0.0], "r²SCAN+rVV10": [0.0, 0.0, 0.0], "optB88-vdW": [0.0, 0.0, 0.0], "RPBE": [0.0, 0.0, 0.0], "range": [0.0, 0.0, 0.0], "range_without_RPBE": [0.0, 0.0, 0.0]}}}, "in_rev-vdW-DF2": {"apart": {"AlH2Cl*": "Al to 2 Al and 1 Ta; H to 1 Al (×2)", "AlHCl*": "Al to 3 Al and 1 Ta; H to 1 Al", "H*": "H to 2 Al"}, "along_the_path": {"before": {"eV_against_the_top_on_the_structures_mesh": -0.46, "parting_Al1–H4_Å": 1.8, "bonded": "Al to 3 Al and 1 Ta; Cl to 1 Al; H to 1 Al"}, "top": {"eV_against_the_top_on_the_structures_mesh": 0.0, "parting_Al1–H4_Å": 2.53, "bonded": "Al to 4 Al and 1 Ta; Cl to 1 Al; H to 1 Al"}, "after": {"eV_against_the_top_on_the_structures_mesh": -0.04, "parting_Al1–H4_Å": 2.77, "bonded": "Al to 4 Al and 1 Ta; Cl to 1 Al; H to 2 Al"}}, "at_the_top": {"bonds_to_the_slab_Å": {"Al1–Ta(s)": [2.66], "Al1–Al(s)": [2.88, 2.91, 2.96, 2.97], "Cl2–Al(s)": [2.43], "H4–Al(s)": [1.71]}, "own_bonds_Å": {"Al1–Cl2": 2.34, "Al1–H3": 1.6}, "bader_charge_e": -1.04, "bader_charges_e": {"Al1": 1.32, "Cl2": -0.88, "H3": -0.7, "H4": -0.8}, "work_function_eV": {"clean": 4.01, "with_it": 4.36}, "d_band_centre_of_the_bonded_atoms_when_clean_eV": 0.47, "largest_move_of_a_slab_atom_Å": 0.17, "wavenumbers_cm-1": "377i 58 84 133 166 253 318 410 551 586 1384 1824", "structure_Å": "Al1 0.00 0.00 1.40; Cl2 -1.46 1.52 2.43; H3 0.93 -0.45 2.62; H4 -0.43 -2.49 1.44; Ta(s) -0.11 0.01 -1.25; Al(s) 1.23 -2.20 0.00; Al(s) -1.53 2.16 0.09; Al(s) -1.51 -2.22 0.14; Al(s) 1.27 2.17 -0.07"}}, "notes": ["No barrier was sought between the gas and its adsorbed state.", "In rev-vdW-DF2, r²SCAN+rVV10, optB88-vdW, RPBE the top lies below the reactants or the products, so the barrier is only the rise to the higher of those."], "run_times": ["a search for a fragment's poses with the learned potential PET-MAD (88 atoms): 256 s on 16 vCPUs (Intel Xeon).", "a search for a step's saddles with the learned potential PET-MAD (88 atoms): 438 s on 16 vCPUs (AMD EPYC).", "rev-vdW-DF2 search for a saddle and its ends in our DFT code, with the learned potential PET-MAD choosing the steps, 2 runs (88 atoms): 322 to 548 s each on 16 vCPUs (AMD EPYC).", "rev-vdW-DF2 relaxation of a slab in our DFT code (84 atoms): 35 s on 16 vCPUs (AMD EPYC).", "rev-vdW-DF2 single point on a slab in our DFT code, with a search for lower electronic states, 3 runs (84 to 88 atoms): 18 to 245 s each on 16 vCPUs (AMD EPYC).", "r²SCAN+rVV10 single point on a slab in our DFT code, with a search for lower electronic states, 2 runs (84 to 88 atoms): 126 s each on 16 vCPUs (AMD EPYC).", "optB88-vdW single point on a slab in our DFT code, with a search for lower electronic states, 2 runs (84 to 88 atoms): 29 to 76 s each on 16 vCPUs (AMD EPYC, Intel Xeon).", "RPBE single point on a slab in our DFT code, with a search for lower electronic states, 2 runs (84 to 88 atoms): 28 to 125 s each on 16 vCPUs (AMD EPYC, Intel Xeon).", "searches for saddles and their ends with a learned potential, and not DFT (88 atoms): 13 s on one shared H100.", "rev-vdW-DF2 force constants of an adsorbate by finite differences in our DFT code (88 atoms): 389 s on 16 vCPUs (AMD EPYC)."]}